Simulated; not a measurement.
{"formula": "Na2Cu2TeO6", "space_group": "C2/m", "property": "effective masses", "method": {"name": "r²SCAN without spin–orbit coupling or phonons, as the bare bands' conductivity masses, averaged over each edge's carriers at 300 K", "program": "The DFT code and BoltzTraP2 26.3.1", "known_error": "We have no test on magnets or on bands as narrow as its electrons' and holes', whose masses depend strongly on the functional, and whose real carriers often hop as small polarons."}, "notes": ["A carrier's mass is the harmonic mean over directions.", "The distance to the next band is the least at one k-point, among the states within 0.1 eV of the edge.", "The masses are averaged over magnetic domains.", "The moments are held in their order, which a real crystal may have lost at 300 K. Another order, even of nearly the same energy, can halve or double a heavy mass.", "Values are capped at 50 mₑ. A heavier mass is only rough, and the interpolation's noise can make it far too light.", "The remaining notes are on the crystal's structure and ground state.", "r²SCAN can choose the wrong magnetic order, or give one to a crystal that really has none."], "caution": "Some of these results are doubtful; see the notes after them.", "structure": {"cell": {"a": 5.77, "b": 8.647, "c": 5.942, "beta": 114.51}, "sites": [["Na", "4g", 0, 0.1851, 0], ["Cu", "4h", 0, 0.3355, 0.5], ["Te", "2c", 0, 0, 0.5], ["O", "4i", 0.2438, 0, 0.34], ["O", "8j", 0.1895, 0.164, 0.7156]], "relaxed_in": "r²SCAN", "starting_structure": "a measured one from the Crystallography Open Database"}, "values": {"electron_mass_mₑ": 23, "electron_masses_by_direction_mₑ": {"along b": 12, "at 2° from a": 27, "at 2° from the normal to the ab plane": "over 50"}, "electron_density_of_states_mass_mₑ": 20, "effective_density_of_conduction_states_at_300_K_per_cm3": 2.3e+21, "distance_to_the_next_conduction_band_of_its_spin_eV": 0.05, "hole_mass_mₑ": 5.6, "hole_masses_by_direction_mₑ": {"along a": 2.2, "along b": 12, "normal to the ab plane": "over 50"}, "hole_density_of_states_mass_mₑ": 13, "effective_density_of_valence_states_at_300_K_per_cm3": 1.2e+21, "distance_to_the_next_valence_band_of_its_spin_eV": 0.0}, "ground_state": {"method": "r²SCAN", "program": "dft", "energy_above_hull_meV_per_atom": 0, "magnetic_order": "antiferromagnetic"}, "notes_on_the_results": {"notes": ["Electrons: 11.8 mₑ along b, 26.6 at 2° from a and 150 at 2° from the normal to the ab plane, with a harmonic mean of 23.2. Their density-of-states mass, with all bands and valleys, is 20.1 mₑ. At the edge's own wavevector, the next band of its spin lies 0.11 eV higher. Among the states within 0.1 eV of the edge, that vertical distance falls to about 0.05 eV.", "Holes: 2.24 mₑ along a, 12.2 along b and 120 normal to the ab plane, with a harmonic mean of 5.60. Their density-of-states mass, with all bands and valleys, is 13.1 mₑ. At the edge's own wavevector, the next band of its spin lies 0.11 eV lower. Among the states within 0.1 eV of the edge, that vertical distance falls to zero.", "The gap of these bands, 1.61 eV, is well under HSE06's, 3.93, but HSE06 can overstate the gaps of such compounds, so either may be the nearer.", "The magnetic cell is twice as large as the crystal's primitive cell. That folds the bands, so the next band can be the same one, brought from another wavevector.", "The remaining notes are on the crystal's structure and ground state.", "Without a U, the gap in r²SCAN of a compound with moments on an open d shell can be several times too narrow."]}, "run_times": {"this_property": ["r²SCAN single point with band energies, 6 runs (22 atoms, 180 k-points, spin-polarised): from 25 s (bands at 1 k-point) to 67 s (bands at 320 k-points) on 16 vCPUs (AMD EPYC), summing to 5.2 min.", "BoltzTraP2, band interpolation and Boltzmann transport (22 atoms, 12 bands, 491 irreducible k-points): 8 s on 4 vCPUs (AMD EPYC).", "Together these used 83 vCPU-minutes."]}}